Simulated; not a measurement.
{"formula": "PdAgAu6", "space_group": "P4/mmm", "property": "relaxed structure and formation energy", "method": {"name": "r²SCAN", "program": "dft", "known_error": "On alloys and other crystals with few anions or none in our tests, it missed measured formation enthalpies by 0.05 eV per atom and volumes by 1.5% on average. Its competing phases and elements may have used any of our builds. Put on one zero, their energies agreed within 0.13 meV per atom in nine of ten, but about one magnetic run in fifty ended in another state."}, "notes": ["A learned potential took the relaxation's first steps, and DFT finished it. No distortion of lower symmetry was looked for, except any that an order of spins or orbitals brings, so the crystal may be unstable against one.", "The values with spin–orbit coupling rest on a further run, with no atom moved. All the others leave it out.", "The hull is built from a list of measured and predicted phases of these elements, in the same method. Most of those were relaxed by a learned potential and then loosely by DFT, which in a few left the potential's cell as it was.", "In our tests the cohesive energies of 22 transition metals missed by 0.4 eV per atom on average, and a compound carries its elements' errors in proportion.", "The states at the Fermi level are averaged over about 0.1 eV.", "A label such as Au1 counts that element's sites, in the structure's order.", "The formation energy is relative to fcc Pd (ferromagnetic in r²SCAN, unlike the real metal; the moments lower that metal by about 10 meV per Pd atom), fcc Ag and fcc Au.", "Our list of phases has no other structure of this formula, so none was compared."], "structure": {"cell": {"a": 5.768, "c": 4.119}, "sites": [["Pd", "1a", 0, 0, 0], ["Ag", "1c", 0.5, 0.5, 0], ["Au", "2f", 0, 0.5, 0], ["Au", "4k", 0.248, 0.248, 0.5]], "relaxed_in": "r²SCAN", "before_relaxation": {"source": "a calculated one from the Alexandria database", "space_group": "P4/mmm", "cell": {"a": 5.761, "c": 4.247}, "sites": [["Pd", "1a", 0, 0, 0], ["Ag", "1c", 0.5, 0.5, 0], ["Au", "2f", 0, 0.5, 0], ["Au", "4k", 0.2481, 0.2481, 0.5]]}}, "values": {"formation_energy_eV_per_atom": -0.078, "energy_above_hull_meV_per_atom": 0, "cohesive_energy_eV_per_atom": 3.52, "band_gap_eV": 0.0, "states_at_fermi_level_per_eV_per_atom": 0.27, "unenhanced_sommerfeld_coefficient_mJ_per_K2_per_mol_of_atoms": 0.64, "density_g_per_cm3": 16.92, "volume_Å3_per_atom": 17.13, "magnetic_order": "none", "formation_energy_with_spin_orbit_eV_per_atom": -0.08, "band_gap_with_spin_orbit_eV": 0.0, "states_at_fermi_level_with_spin_orbit_per_eV_per_atom": 0.29, "dimensions_of_bonding": 3, "is_polar": false, "nearest_neighbours_Å": {"Au–Au": 2.86, "Ag–Au": 2.88, "Pd–Au": 2.88}, "neighbours": {"Pd": "12 Au (4 at 2.88 and 8 at 2.89 Å) [cuboctahedron]", "Ag": "12 Au (4 at 2.88 and 8 at 2.91 Å) [cuboctahedron]", "Au1": "2 Pd at 2.88 Å, 2 Ag at 2.88 Å and 8 Au at 2.90 Å [cuboctahedron]", "Au2": "8 Au (2 at 2.86, 4 at 2.90 and 2 at 2.91 Å), 2 Pd at 2.89 Å and 2 Ag at 2.91 Å [cuboctahedron]"}, "lowest_mixture_of_other_formulas": [{"formula": "AgAu3", "space_group": "Pm-3m", "share_of_atoms": 0.5, "formation_energy_eV_per_atom": -0.06, "structure_is_from": "the Materials Project"}, {"formula": "PdAu3", "space_group": "P4/mmm", "share_of_atoms": 0.5, "formation_energy_eV_per_atom": -0.094, "structure_is_by_analogy": true}], "energy_above_that_mixture_meV_per_atom": -1}, "notes_on_the_results": {"notes": ["The relaxed crystal is itself among the listed phases, one from Alexandria.", "No lower state came from starting with parallel or opposed spins."]}, "run_times": {"relaxation_and_ground_state": ["The learned potential PET-MAD, first guess at the structure, which DFT may not use (8 atoms): 10 s on 4 vCPUs (AMD EPYC).", "r²SCAN single point, 11 runs: from 8 s (8 atoms, 216 k-points, light settings) to 30 s (16 atoms, 108 k-points, spin-polarised, light settings) on 4 vCPUs (AMD EPYC), summing to 2.9 min.", "r²SCAN single point (16 atoms, 160 k-points, spin-polarised, light settings): 19 s on 16 vCPUs (AMD EPYC).", "r²SCAN relaxation (8 atoms, 300 k-points, 6 steps): 21 s on 4 vCPUs (AMD EPYC).", "r²SCAN single point with band energies (8 atoms, 320 k-points, bands at 163 k-points): 27 s on 4 vCPUs (AMD EPYC).", "r²SCAN single point with density of states (8 atoms, 175 k-points, 1,400-point k-mesh for the density of states): 16 s on 4 vCPUs (AMD EPYC).", "r²SCAN+SOC single point with density of states (8 atoms, 175 k-points, 1,400-point k-mesh for the density of states): 21 s on 16 vCPUs (AMD EPYC).", "Together these used 27 vCPU-minutes."]}}